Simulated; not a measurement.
{"formula": "Ba3Dy2P4S16", "space_group": "Pbcn", "property": "the gap and the moments in a hybrid functional", "method": {"name": "a hybrid functional, starting from the crystal as relaxed in r²SCAN", "program": "dft", "settings": {"hybrid": "r2SCAN0"}, "run_in": "r²SCAN0", "as_run": ["The DFT code calculated the crystal as relaxed in r²SCAN, with no atom moved, in r²SCAN0, which has 25% exact exchange at every range, with the rest of exchange and correlation from r²SCAN."], "in_general": "Bands and any moments are made self-consistent in the hybrid from the ground state's magnetic order, with atoms held and without spin–orbit coupling. The less a crystal screens, the more exact exchange it needs. In our tests against 125 nonmagnetic solids' measured gaps, HSE06 was mostly nearer where PBE0 gave under 5 eV, which averaged 0.5 too wide. PBE0 was nearer above. Beyond 6.5 eV both fell short. The DFT code gives the levels and the moments, and our own scripts find the band edges among them.", "caveats": ["The 4f electrons of Dy are held in the core, so these bands lack their levels, some of which may really lie inside a gap.", "Our PAW files hold the 4f electrons of Dy in the core, as those of a trivalent ion, so its 4f moments and levels are left out unless a method treats that shell by name."]}, "notes": ["The DFT code calculated the crystal as relaxed in r²SCAN, with no atom moved, in r²SCAN0, which has 25% exact exchange at every range, with the rest of exchange and correlation from r²SCAN.", "The 4f electrons of Dy are held in the core, so these bands lack their levels, some of which may really lie inside a gap."], "values": {"band_gap_by_r²SCAN0_in_eV": 4.33}, "structure": {"cell": {"a": 19.276, "b": 10.348, "c": 12.7}, "sites": [["Ba", "4c", 0, 0.117, 0.25], ["Ba", "8d", 0.2271, 0.2106, 0.6083], ["Dy", "8d", 0.0733, 0.372, 0.8875], ["P", "8d", 0.1025, 0.4954, 0.1399], ["P", "8d", 0.131, 0.0632, 0.9515], ["S", "8d", 0.0166, 0.388, 0.0992], ["S", "8d", 0.0322, 0.1201, 0.9149], ["S", "8d", 0.0685, 0.3206, 0.6696], ["S", "8d", 0.1469, 0.07, 0.1121], ["S", "8d", 0.15, 0.1145, 0.3941], ["S", "8d", 0.1517, 0.4341, 0.2694], ["S", "8d", 0.1673, 0.4949, 0.5144], ["S", "8d", 0.1915, 0.2087, 0.8861]], "relaxed_in": "r²SCAN", "starting_structure": "a measured one from the Crystallography Open Database"}, "notes_on_the_results": {"notes": ["Band gap (r²SCAN0): 4.33 eV, indirect, from Γ to a point near k = (0.03, 0.27, 0.27). At their nearest, the two edges' k-points lie 0.21 Å⁻¹ apart. The least direct gap is 4.35 eV, at a point near k = (0, 0, 0.17). r²SCAN's own gap is 2.74 eV, and its least direct gap is 2.75 eV. Here k is in the reciprocal axes of the conventional cell."]}, "run_times": {"this_calculation": ["r²SCAN0 single point with band energies (100 atoms, 2 k-points, bands at 2 k-points): 76 min on 32 vCPUs (AMD EPYC)."]}}